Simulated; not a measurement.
{"formula": "Ca2PuO5", "space_group": "C2/c", "property": "orbital make-up of the electronic states", "method": {"name": "r²SCAN+U (U = 1 eV on Pu), with Löwdin's projections of the states", "program": "dft", "known_error": "We haven't tested it with a U on an f shell, and without a U another choice of orbitals often changes a share by 10 to 60% of itself, and typically moves a centre by 0.1 eV, or by 0.3 for an early metal's d and 0.7 for a metal's p."}, "notes": ["The DFT code projects the states on free atoms' orbitals, made orthogonal by Löwdin's method, and our own script averages over energy, so counts and shares are approximate.", "A shell's centre is the mean energy of the middle 80% of its filled states, over all its element's atoms, and its marks are the means around their 10% and 90% points. Its count includes its share of the bonds, so a formally empty shell has one too.", "What a shell has below the lowest energy that is counted, as in the 2s bands of N, O and F, is left out, so its count can be short.", "Energies are from the valence-band top, and states are counted down to −12 eV. A shell may have gaps between its marks, so its centre is a mean and needn't be a level. Weight in a distant band can pull a mark far out, and the centre too.", "The U lowers the filled states of the shell that it acts on and raises the empty ones, so these figures depend on its size.", "In reality the 5f states of Pu are much changed by spin–orbit coupling and by correlation, which are left out, so their figures are only a rough guide.", "The shares of the highest filled and the lowest empty state are means over any states that are degenerate with them. Those within 0.3 eV can differ, since a flatter band nearby can outweigh that state.", "The rest of the states lies in shells that aren't named, such as most elements' outer s, or in no orbital, as between the atoms. Most metals' empty p shells aren't projected on, so their neighbours' counts and shares take in part of that weight.", "The empty d shell of Ca is projected on for the shares, and not for the counts.", "The d shells of Ca and Pu are wide enough to take in part of the neighbours' states, so their weight in the filled states can be too high.", "The remaining notes are on the crystal's structure and ground state.", "With spin–orbit coupling a gap in r²SCAN+U is usually too narrow, so it needn't be nearer the real one than the gap without.", "r²SCAN+U can choose the wrong magnetic order, or give one to a crystal that really has none."], "caution": "The crystal's structure or ground state is in some doubt; see the notes after the results.", "structure": {"cell": {"a": 11.896, "b": 5.606, "c": 7.935, "beta": 114.99}, "sites": [["Ca", "8f", 0.1366, 0.4986, 0.2569], ["Pu", "4a", 0, 0, 0], ["O", "4e", 0, 0.1892, 0.25], ["O", "8f", 0.0706, 0.3086, 0.9598], ["O", "8f", 0.1664, 0.1406, 0.6444]], "relaxed_in": "r²SCAN+U (U = 1 eV on Pu)", "starting_structure": "a calculated one from the Alexandria database"}, "values": {"filled_shells": {"Pu 6d": {"electrons_per_atom": 1.6, "centre_eV": -3.42, "lower_mark_eV": -4.0, "upper_mark_eV": -2.4}, "Pu 5f": {"electrons_per_atom": 4.7, "centre_eV": -1.89, "lower_mark_eV": -3.1, "upper_mark_eV": -0.3}, "O 2p": {"electrons_per_atom": 4.8, "centre_eV": -2.34, "lower_mark_eV": -3.7, "upper_mark_eV": -0.9}}, "shares_within_0.3_eV_of_the_valence_band_top_percent": {"Pu 5f": 54, "O 2p": 40, "Ca 3d": 3, "the rest": 3}, "shares_within_0.3_eV_of_the_conduction_band_bottom_percent": {"Pu 5f": 79, "O 2p": 17, "Ca 3d": 2, "the rest": 2}, "shares_of_the_highest_filled_state_percent": {"Pu 5f": 51, "O 2p": 44, "Ca 3d": 2, "Pu 6d": 1, "the rest": 3}, "shares_of_the_lowest_empty_state_percent": {"Pu 5f": 82, "O 2p": 13, "Ca 3d": 2, "the rest": 3}}, "ground_state": {"method": "r²SCAN+U", "program": "dft", "energy_above_hull_meV_per_atom": 21, "magnetic_order": "antiferromagnetic"}, "notes_on_the_results": {"notes": ["The remaining notes are on the crystal's structure and ground state.", "Another structure of this formula, one built by analogy in space group P2_1/c, lies 21 meV per atom below the crystal.", "The ground state's moments on plutonium are the spins alone, without the orbital moments that spin–orbit coupling brings. The real moments on plutonium, and their order, may be quite different, or they may vanish.", "The electrons with a U may settle in several states, and this is the lowest that a search found in this cell.", "The ground state's band edges weren't searched for again with spin–orbit coupling, so its gap with that may be too wide."]}, "run_times": {"this_property": ["r²SCAN+U single point with density of states, 2 runs (32 atoms, 60 k-points, 480-point k-mesh for the density of states, spin-polarised): 7.3 to 9.1 min each on 16 vCPUs (Intel Xeon).", "Of these, the runs added for the analysis of the shells (methods run: r²SCAN+U) used 1.9 vCPU-hours.", "Of these, the runs added for the analysis of the band edges (methods run: r²SCAN+U) used 2.4 vCPU-hours.", "A calculation may also rest on runs that weren't added for it."]}}